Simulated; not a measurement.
{"formula": "BaScAs", "space_group": "P4/nmm", "property": "magnetic ground state among collinear orders", "method": {"name": "r²SCAN+rVV10", "program": "dft", "known_error": "On metals with no moment on V to Ni or in an f shell in our tests, it told rightly whether a magnet has a net moment or is an antiferromagnet in 4 of 7, gave moments to 7 of 18 that have no magnetic order, and made weak magnets' moments several times too large. Its competing phases and elements may have used any of our builds. Put on one zero, their energies agreed within 0.13 meV per atom in nine of ten, but about one magnetic run in fifty ended in another state."}, "notes": ["The moments are spins alone, and a site's is that within a sphere whose radius is about 0.4 of its atom's shortest bond.", "The polarisation is averaged over about 0.1 eV.", "r²SCAN+rVV10 can give a metal moments that are too large, or that the real one lacks, and can choose the wrong order."], "caution": "Some of these results are doubtful; see the notes after them.", "structure": {"origin_choice": 2, "cell": {"a": 4.342, "c": 10.506}, "sites": [["Ba", "2c", 0.25, 0.25, 0.3081], ["Sc", "2a", 0.75, 0.25, 0], ["As", "2c", 0.25, 0.25, 0.8338]], "relaxed_in": "r²SCAN+rVV10", "starting_structure": "a calculated one from the Alexandria database"}, "values": {"magnetic_order": "ferromagnetic", "kind_of_order_is_decided_in_this_method": true, "net_moment_μB_per_formula_unit": 0.84, "magnetisation_T": 0.099, "site_moments_μB": {"Sc": 0.56, "As": -0.04}, "spin_polarisation_at_fermi_level_percent": 16, "list_of_orders": [{"order": "parallel spins", "energy_meV_per_magnetic_atom": 0}, {"order": "spins opposed in half of the Sc–Sc pairs at 10.50 Å", "energy_meV_per_magnetic_atom": 9.5}, {"order": "spins opposed in all of the Sc–Sc pairs at 10.50 Å (0.2 μB on Sc)", "energy_meV_per_magnetic_atom": 31}, {"order": "no moments", "energy_meV_per_magnetic_atom": 38}]}, "ground_state": {"method": "r²SCAN+rVV10", "program": "dft", "energy_above_hull_meV_per_atom": 27}, "notes_on_the_results": {"notes": ["By their coarse meshes of k-points, the list's energies can be several meV off.", "This is the lowest state found from ten collinear starts. The list's distances and energies, per Sc, are from rougher runs with fewer k-points, on the structure relaxed from parallel spins. With the two compared states relaxed and with the full k-points, the best other state (spins opposed in all of the pairs at 10.50 Å) lies 6.3 meV per Sc higher."]}}